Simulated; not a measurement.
{"formula": "La6Mg2N", "space_group": "Fm-3m", "property": "optical response and colour of a metal", "method": {"name": "r²SCAN", "program": "dft", "known_error": "In our tests on 21 metals, its reflectance near 633 nm missed the measured one by 4 percentage points in the median, but by 19 to 28 in copper, TiN and AuAl₂, and in an earlier test by 38 in VN."}, "notes": ["The spectrum is that of independent particles, without local fields or spin–orbit coupling. The free electrons' damping isn't calculated, but taken as 0.1 eV. The transitions between bands are smeared by 0.1 eV, and their lifetimes, which would smooth peaks and dips, are left out.", "A reflectance is a flat surface's at normal incidence, and the colour is that of its mirror reflection in daylight. They and ε are means over polarisations. The film is free-standing and has that mean ε, and the sunlight is AM1.5G. The sphere is far smaller than the wavelength, and a value for a range is a mean over photon energy.", "These are the figures of the magnetic order that is given, and can change much with that order. The plasma energy and colour can be far off if the moments are false. r²SCAN misplaces the f levels of La, so the transitions from or to them are unreliable.", "The lowest plasmon is taken as the first energy at which ε₁ rises through zero with an ε₂ under 2, or under 5 if that zero is sharp. The strongest peak of energy loss can lie far higher. Over 8 eV ε₁ often grazes zero, so the plasmon can be many eV wide, and another zero could have counted. Its energy hasn't been tested against measurement.", "The remaining notes are on the crystal's structure and ground state.", "r²SCAN can give a metal moments that are too large, or that the real one lacks, and can choose the wrong order."], "caution": "The crystal's structure or ground state is in some doubt; see the notes after the results.", "values": {"unscreened_plasma_energy_of_free_electrons_eV": 2.86, "lowest_plasmon_eV": 10.8, "interband_onset_eV": null, "reflectance_percent": {"450 nm": 49, "550 nm": 63, "633 nm": 64, "650 nm": 66}, "permittivity_at_633_nm": {"ε1": -9.5, "ε2": 15}, "interband_ε2": {"0.5 eV": 72, "0.75 eV": 48, "1 eV": 33, "1.25 eV": 24, "1.5 eV": 24, "2 eV": 14, "3 eV": 6.6, "5 eV": 2.9}, "plasmonic_quality_−ε1/ε2_at_633_nm": 0.64, "colour_CIELAB": {"L*": 83, "a*": -4, "b*": 12, "C*": 13}, "sunlight_absorbed_by_an_opaque_piece_percent": 39, "daylight_through_a_10_nm_film_percent": 34, "absorption_of_a_small_sphere_in_water_um2_per_um3": {"400 to 700 nm": 28, "700 to 1350 nm": 5.5}, "mean_interband_ε2_from_800_to_2500_nm": 37}, "structure": {"cell": {"a": 10.439}, "sites": [["La", "24e", 0.2385, 0, 0], ["Mg", "8c", 0.25, 0.25, 0.25], ["N", "4a", 0, 0, 0]], "relaxed_in": "r²SCAN", "starting_structure": "a calculated one from the Alexandria database"}, "ground_state": {"method": "r²SCAN", "program": "dft", "energy_above_hull_meV_per_atom": 46, "magnetic_order": "ferromagnetic", "kind_of_order_is_decided_in_this_method": false}, "notes_on_the_results": {"notes": ["The mean ε₁ first rises through zero at 3.49 eV, but with an ε₂ of 5.3 that is too damped to count as a plasmon. The lowest zero that is sharp, or has little loss, is the plasmon at 10.80 eV.", "Up to 8 eV, the mean ε₂ of the transitions between bands has local peaks of 8.3 at 3.9 eV and 4.7 at 5.6 eV. It is already over 1 at 0.3 eV, the lowest energy that is looked at, so no onset is given. A clear window, in which it stays under 1 just above the plasmon, is looked for only where the plasmon lies under 5 eV.", "Between 0.5 and 5 eV, a small sphere of it in water absorbs with its most prominent peak at 3.36 eV, where its cross-section for each volume is 57 μm² per μm³ and ε is −1.3 + 5.4i. By 5 eV that cross-section has risen further, to 180. The sphere's plasmon needs ε₁ near −3.5 and a small ε₂.", "The remaining notes are on the crystal's structure and ground state.", "The magnetic order is undecided, since a rougher run with opposed spins, which are slight within the atomic spheres, ended near or below parallel spins and wasn't followed up."]}, "run_times": {"this_property": ["r²SCAN single point with independent-particle optics (9 atoms, 7×7×7 k-mesh, 196 bands, k·p interpolation between the k-points, spin-polarised): 2.4 min on 4 vCPUs (AMD EPYC)."]}}